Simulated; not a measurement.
{"formula": "EuThV2O8", "space_group": "I-4m2", "property": "magnetic ground state among collinear orders", "method": {"name": "r²SCAN", "program": "dft", "known_error": "On compounds whose moments are Eu's in our tests, it told rightly whether a magnet has a net moment or is an antiferromagnet in 40 of 65, gave a net moment to 25 of the 51 antiferromagnets, and gave moments to all 6 that have no magnetic order. Its competing phases and elements may have used any of our builds. Put on one zero, their energies agreed within 0.13 meV per atom in nine of ten, but about one magnetic run in fifty ended in another state."}, "notes": ["The moments are spins alone, and a site's is that within a sphere whose radius is about 0.4 of its atom's shortest bond.", "A label such as V1 counts that element's sites, in the structure's order.", "The values with spin–orbit coupling rest on a further run, with no atom moved and the spins started along c. All the others leave it out.", "The polarisation is averaged over about 0.1 eV.", "r²SCAN can make the volume of a compound of divalent Eu 5% too small.", "In our tests r²SCAN made most magnetic metals' net moments too large, a few by over half. A weak moment can be several times too large, and even a large one may not be real."], "caution": "Some of these results are doubtful; see the notes after them.", "values": {"magnetic_order": "ferromagnetic", "kind_of_order_is_decided_in_this_method": true, "net_moment_μB_per_formula_unit": 7.0, "magnetisation_T": 0.47, "site_moments_μB": {"Eu": 6.46, "V1": 0.15, "V2": 0.12}, "spin_polarisation_at_fermi_level_percent": 97, "with_spin_orbit": {"sizes_of_spin_moments_μB": {"Eu": 6.43, "V": 0.14}, "net_spin_moment_μB_per_formula_unit": 6.98}, "without_it_on_the_same_k_points": {"sizes_of_spin_moments_μB": {"Eu": 6.46, "V": 0.14}, "net_spin_moment_μB_per_formula_unit": 7.0}, "list_of_orders": [{"order": "parallel spins", "energy_meV_per_magnetic_atom": 0}, {"order": "spins opposed in 1/4 of the Eu–Eu pairs at 6.12 Å, half at 6.47 Å and 1/4 at 7.35 Å", "energy_meV_per_magnetic_atom": 8.1}, {"order": "spins opposed in half of the Eu–Eu pairs at 6.12 Å, none at 6.47 Å and all at 7.35 Å", "energy_meV_per_magnetic_atom": 11.7}, {"order": "spins opposed in all of the Eu–Eu pairs at 6.12 Å, none at 6.47 Å and none at 7.35 Å", "energy_meV_per_magnetic_atom": 11.9}]}, "structure": {"cell": {"a": 7.353, "c": 6.466}, "sites": [["Eu", "2a", 0, 0, 0], ["Th", "2c", 0, 0.5, 0.25], ["V", "2b", 0, 0, 0.5], ["V", "2d", 0, 0.5, 0.75], ["O", "8i", 0.1845, 0, 0.6644], ["O", "8i", 0.3238, 0, 0.0756]], "relaxed_in": "r²SCAN", "starting_structure": "a calculated one, made by putting other elements into a structure from the Materials Project or the Crystallography Open Database and relaxing it with the learned potential PET-OMat"}, "ground_state": {"method": "r²SCAN", "program": "dft", "energy_above_hull_meV_per_atom": 0}, "notes_on_the_results": {"notes": ["By their coarse meshes of k-points, the list's energies can be several meV off.", "This is the lowest state found from 16 collinear starts. The list's distances and energies, per Eu, are from rougher runs with fewer k-points, on the structure relaxed from parallel spins. With the two compared states relaxed and with the full k-points, the best other state lies 6.5 meV per Eu higher. The list leaves out further states, from +16.3 up.", "The minority spin has a gap of 3.68 eV, with the Fermi level within 0.05 eV of its upper edge. r²SCAN puts europium's filled 4f states too high, which often closes a gap, and then makes its magnetic order and spin polarisation unreliable. In that functional the crystal's electrons nearly fill whole bands, so the real one may well be a semiconductor.", "Spin–orbit coupling takes the ground state's density of states at the Fermi level from 0.25 to 0.56 per eV per atom. So large a change may come from a sharp peak, and is then unreliable."]}}